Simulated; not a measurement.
{"formula": "Cs2NaC6N9", "space_group": "P6_3/m", "property": "surface energy and band edges", "of": {"face": "(2 1 -3 0)", "termination": "0.5 N (out of NaN), with C at 0.29 Å, 2 N (out of CN2) at 0.58 Å, C at 0.86 Å, half a plane of N at 1.15 Å, Cs at 1.54 Å, C (out of CN2) at 1.74 Å, N at 2.16 Å, NaN0.5 (out of NaN) at 2.30 Å and N at 2.45 Å beneath it as cut"}, "method": {"name": "r²SCAN on a slab, with HSE06 for the band edges that are marked so", "program": "dft", "known_error": "In our tests on ten faces, ionisation energies were on average 0.4 eV off in HSE06 and 0.8 in r²SCAN, and up to 1.1 and 1.7 too low (MgO), and seven faces' affinities 0.3 and 0.4 eV off on average, and up to 0.9 and 1.2; the surface energy is untested."}, "notes": ["The band edges are the crystal's own, and leave out the face's states in the gap.", "The cut isn't flat, but goes round some atoms.", "The cut breaks 17.6 Cs–N (3.25 to 3.78 Å) and 4.4 Cs–C (3.64 Å) bonds per nm², for the two new faces together.", "The slab is bare and stoichiometric. A learned potential (PET-OMat) chose its cut and starting positions, from which r²SCAN relaxed it, with its middle held. A reconstruction may have been missed.", "The remaining notes are on the crystal's structure and ground state.", "The gap in r²SCAN is typically 20 to 30% too narrow, by our tests."], "caution": "Some of these results are doubtful; see the notes after them.", "values": {"surface_energy_J_per_m2": 0.18, "ionisation_energy_eV": 6.6, "electron_affinity_eV": 1.67, "ionisation_energy_hse06_eV": 7.16, "electron_affinity_hse06_eV": 1.43, "gap_at_face_eV": 4.16, "filled_surface_states_above_valence_top_eV": 0.77, "tensile_surface_stress_averaged_over_directions_N_per_m": -0.1, "outer_atoms_move_out_from_slab_middle_A": {"N": 0.52}}, "structure": {"cell": {"a": 7.01, "c": 14.721}, "sites": [["Cs", "4f", "1/3", "2/3", 0.0716], ["Na", "2b", 0, 0, 0], ["C", "12i", 0.1442, 0.3403, 0.6726], ["N", "6h", 0.357, 0.2907, 0.25], ["N", "12i", 0.13, 0.8025, 0.5984]], "relaxed_in": "r²SCAN", "starting_structure": "a calculated one from the Materials Project", "slab": {"atoms": 288, "thickness_A": 18.4, "surface_cell": {"a": 14.72, "b": 18.55, "gamma": 90.0}}}, "ground_state": {"method": "r²SCAN", "program": "dft", "energy_above_hull_meV_per_atom": 118, "magnetic_order": "none"}, "notes_on_the_results": {"notes": ["Relaxing moves N atoms by up to 1.4 Å, so the values are of a face that has rearranged, and may no longer end as it was cut.", "Another cut of this face gives 0.18 J/m², as the mean of its two sides."]}, "run_times": {"this_property": ["The learned potential PET-OMat, first guess at the structure, which DFT may not use (36 atoms): 16 s on 4 vCPUs (AMD EPYC).", "The learned potential PET-OMat, screening and relaxations of candidate slabs, 6 runs: from 11 s (at most 128 atoms) to 21 min (at most 200 atoms, 6 faces) on 16 vCPUs (AMD EPYC), summing to 63 min.", "r²SCAN relaxation in a fixed cell, 10 runs (cell with vacuum): from 36 s (108 atoms, 6 k-points, 4 steps) to 4.5 min (288 atoms, 2 k-points, 8 steps) on 16 vCPUs (AMD EPYC), summing to 23 min.", "r²SCAN single point, 22 runs: from 11 s (72 atoms, 2 k-points, cell with vacuum) to 16 min (108 atoms, 32 k-points, cell with vacuum) on 16 vCPUs, summing to 59 min.", "r²SCAN single point, 3 runs (36 atoms): from 41 s (24 k-points) to 50 s (30 k-points) on 4 vCPUs (Intel Xeon), summing to 2.3 min.", "r²SCAN single point with band energies, 5 runs (cell with vacuum): from 48 s (108 atoms, 6 k-points, bands at 14 k-points) to 11 min (288 atoms, 4 k-points, bands at 9 k-points) on 16 vCPUs, summing to 25 min.", "r²SCAN single point with band energies (36 atoms, 18 k-points, bands at 1 k-point): 23 s on 4 vCPUs (Intel Xeon).", "HSE06 single point, 6 runs: from 22 s (36 atoms, 18 k-points) to 12 min (180 atoms, 1 k-point, cell with vacuum) on 16 vCPUs, summing to 18 min.", "Together these used 50 vCPU-hours.", "These runs were for 7 cuts of its faces together."]}}